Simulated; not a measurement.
{"formula": "Pd3PtAu2", "space_group": "P4/mmm", "property": "relaxed structure and formation energy", "method": {"name": "r²SCAN", "program": "dft", "known_error": "On alloys and other crystals with few anions or none in our tests, it missed measured formation enthalpies by 0.05 eV per atom and volumes by 1.5% on average. Its competing phases and elements may have used any of our builds. Put on one zero, their energies agreed within 0.13 meV per atom in nine of ten, but about one magnetic run in fifty ended in another state."}, "notes": ["A learned potential took the relaxation's first steps, and DFT finished it. No distortion of lower symmetry was looked for, except any that an order of spins or orbitals brings, so the crystal may be unstable against one.", "The values with spin–orbit coupling rest on a further run, with no atom moved and the spins started along c. All the others leave it out.", "The hull is built from a list of measured and predicted phases of these elements, in the same method. Most of those were relaxed by a learned potential and then loosely by DFT, which in a few left the potential's cell as it was.", "In our tests the cohesive energies of 22 transition metals missed by 0.4 eV per atom on average, and a compound carries its elements' errors in proportion.", "The states at the Fermi level are averaged over about 0.1 eV.", "A label such as Pd1 counts that element's sites, in the structure's order.", "The formation energy is relative to fcc Pd (ferromagnetic in r²SCAN, unlike the real metal; the moments lower that metal by about 10 meV per Pd atom), fcc Pt and fcc Au.", "Our list of phases has no other structure of this formula, so none was compared.", "The magnetic orders were compared without spin–orbit coupling, which is strong on Pt, and can change which is lowest."], "caution": "Some of these results are doubtful; see the notes after them.", "values": {"formation_energy_eV_per_atom": -0.066, "energy_above_hull_meV_per_atom": 22, "cohesive_energy_eV_per_atom": 4.2, "band_gap_eV": 0.0, "states_at_fermi_level_per_eV_per_atom": 0.73, "unenhanced_sommerfeld_coefficient_mJ_per_K2_per_mol_of_atoms": 1.73, "density_g_per_cm3": 15.9, "volume_Å3_per_atom": 15.81, "magnetic_order": "ferromagnetic", "kind_of_order_is_decided_in_this_method": false, "net_moment_μB_per_formula_unit": 1.08, "formation_energy_with_spin_orbit_eV_per_atom": -0.075, "band_gap_with_spin_orbit_eV": 0.0, "states_at_fermi_level_with_spin_orbit_per_eV_per_atom": 0.89, "dimensions_of_bonding": 3, "is_polar": false, "nearest_neighbours_Å": {"Pd–Pt": 2.76, "Au–Au": 2.82, "Pd–Pd": 2.82}, "neighbours": {"Pd1": "4 Pd at 2.82 Å and 8 Au at 2.84 Å [cuboctahedron]", "Pd2": "4 Pt at 2.76 Å, 4 Pd at 2.82 Å and 4 Au at 2.85 Å [cuboctahedron]", "Pt": "8 Pd at 2.76 Å and 4 Pt at 2.82 Å [cuboctahedron]", "Au": "4 Au at 2.82 Å and 8 Pd (4 at 2.84 and 4 at 2.85 Å) [cuboctahedron]"}, "shortest_distances_of_other_pairs_Å": {"Pt–Au": 3.95}, "lowest_mixture_of_other_formulas": [{"formula": "PdAu", "space_group": "I4_1/amd", "share_of_atoms": 0.667, "formation_energy_eV_per_atom": -0.111, "structure_is_from": "our own calculations"}, {"formula": "PdPt", "space_group": "R-3m", "share_of_atoms": 0.333, "formation_energy_eV_per_atom": -0.04, "structure_is_from": "the Materials Project"}], "energy_above_that_mixture_meV_per_atom": 22}, "structure": {"cell": {"a": 2.818, "c": 11.944}, "sites": [["Pd", "1a", 0, 0, 0], ["Pd", "2g", 0, 0, 0.34], ["Pt", "1d", 0.5, 0.5, 0.5], ["Au", "2h", 0.5, 0.5, 0.1694]], "relaxed_in": "r²SCAN", "before_relaxation": {"source": "a calculated one from the Alexandria database", "space_group": "P4/mmm", "cell": {"a": 2.835, "c": 12.138}, "sites": [["Pd", "1a", 0, 0, 0], ["Pd", "2g", 0, 0, 0.3401], ["Pt", "1d", 0.5, 0.5, 0.5], ["Au", "2h", 0.5, 0.5, 0.1695]]}}, "notes_on_the_results": {"notes": ["The relaxed crystal is itself among the listed phases, one from Alexandria.", "The magnetic order is undecided, since the lowest states are too close to rank with confidence. DFT often gives a metal weak moments that the real one lacks, so this one's may not be real.", "Spin–orbit coupling's change in the states at the Fermi level is so large that it may come from a sharp peak in the density of states, and is then unreliable.", "Spin–orbit coupling takes its largest spin moment from 0.37 to 0.24 μB."]}, "run_times": {"relaxation_and_ground_state": ["The learned potential PET-MAD, first guess at the structure, which DFT may not use (6 atoms): 15 s on 4 vCPUs (AMD EPYC).", "r²SCAN single point, 10 runs: from 9 s (6 atoms, 98 k-points, spin-polarised) to 31 s (12 atoms, 242 k-points, spin-polarised, light settings) on 4 vCPUs (AMD EPYC), summing to 3.2 min.", "r²SCAN single point (12 atoms, 648 k-points, spin-polarised): 25 s on 16 vCPUs (AMD EPYC).", "r²SCAN relaxation (6 atoms, 392 k-points, spin-polarised, 5 steps): 10 s on 16 vCPUs (AMD EPYC).", "r²SCAN single point, 2 runs (12 atoms, 256 k-points, spin-polarised, light settings): 3.6 to 3.7 min each on 4 vCPUs (AMD EPYC).", "r²SCAN single point, 7 runs (spin-polarised, light settings): from 40 s to 84 s (both of those: 12 atoms, 256 k-points) on 16 vCPUs (AMD EPYC), summing to 7.5 min.", "r²SCAN single point with band energies (6 atoms, 1,296 k-points, bands at 238 k-points, spin-polarised): 17 s on 16 vCPUs (AMD EPYC).", "r²SCAN single point with density of states (6 atoms, 200 k-points, 1,600-point k-mesh for the density of states, spin-polarised): 24 s on 4 vCPUs (AMD EPYC).", "r²SCAN+SOC single point with density of states (6 atoms, 200 k-points, 1,600-point k-mesh for the density of states): 21 s on 16 vCPUs (AMD EPYC).", "Together these used 3.1 vCPU-hours."]}}